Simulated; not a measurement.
{"formula": "NbCrPt2", "space_group": "P4/mmm", "property": "magnetocrystalline anisotropy and orbital moments", "method": {"name": "r²SCAN with spin–orbit coupling, in the projected form, by second variation, summed by tetrahedra", "program": "dft", "known_error": "On 20 ferromagnetic metals in our tests, given their measured structures and orders, it had the measured easy direction for 16 and the anisotropy constant within a factor of two for 10, but another order can reverse its sign. r²SCAN has no unique form for spins that can tilt. On 60 random magnets with small cells, in the DFT code but with smearing, older PAW data and coarser k-meshes, the spin–orbit part in its multicollinear form, which we trust less, differed from the projected form's by a median of 21%, and had the other sign for 6. In the projected form, second variation came within 10% of self-consistent runs for 56 of the 58 of those that had both."}, "notes": ["With so heavy an element, second variation can be a third off a self-consistent result.", "The anisotropy is for 0 K, and includes the dipolar energy. We haven't tested the orbital moments against measurements.", "The remaining notes are on the crystal's structure and ground state.", "r²SCAN puts the magnetic metals Cr, Fe and Co too low in energy beside many of their compounds, so one that has been made can seem unstable, most of all where that element is among its competing phases.", "r²SCAN can give a metal moments that are too large, or that the real one lacks, and can choose the wrong order."], "structure": {"cell": {"a": 3.91, "c": 3.981}, "sites": [["Nb", "1a", 0, 0, 0], ["Cr", "1c", 0.5, 0.5, 0], ["Pt", "2e", 0, 0.5, 0.5]], "relaxed_in": "r²SCAN", "starting_structure": "a calculated one from the Alexandria database"}, "values": {"anisotropy_constant_MJ_per_m3": -3.69, "anisotropy_energy_meV_per_magnetic_atom": -1.4, "easy_plane_at_right_angles_to": "c", "direction_is_clear_of_the_k_point_error": true, "field_that_turns_it_out_of_the_plane_T": 24, "spin_magnetisation_T": 0.38, "orbital_moments_μB": {"spins along c": {"Nb": -0.013, "Cr": 0.008}, "spins along a": {"Nb": -0.01, "Cr": 0.03}}}, "ground_state": {"method": "r²SCAN", "program": "dft", "energy_above_hull_meV_per_atom": 81, "magnetic_order": "ferrimagnetic"}, "notes_on_the_results": {"notes": ["Spin–orbit coupling is added to the collinear state by second variation. In r²SCAN the spin moments within atomic spheres are Nb −0.64, Cr 2.72 μB. The magnetic atoms are taken to be those of Cr.", "The spins lie in the plane at right angles to c. Along c they cost 1.40 meV per magnetic atom more, so K = −3.69 MJ/m³, to within about 0.16 from the k-points and how they are summed.", "In meV per magnetic atom, the energy along a less that along c is made of −1.31 from spin–orbit coupling in second variation with smearing, −0.12 from removing the smearing and +0.03 from the dipolar fields between the atoms (without a sample's shape). Half the change in each element's spin–orbit energy is Nb +0.05, Cr +0.01, Pt −1.37. That splits what two elements cause together equally between them, and would add up to the first part if second order were exact.", "Orbital moments are means over a site's atoms, projected on orthogonalised (Löwdin) atomic orbitals, in second variation, and positive where parallel to the atom's spin.", "As a magnet it has no easy axis, and so no magnetic hardness.", "The dipolar part is summed over the spin density of the run without spin–orbit coupling. It leaves out each atom's field on itself, taking an atom to be all the points that lie nearest to it.", "In its projected form, r²SCAN sees the spin density only along the direction that is being tested, so a tilt of the spins away from that direction has no exchange field.", "The finest k-mesh has 18,522 points. The directions' energies are summed on it by tetrahedra, which have no smearing but converge more slowly with the k-mesh. The density, the spin and orbital moments and the elements' shares have a Gaussian smearing of 0.1 eV. The PAW data and the cutoff, of 627 eV, are the defaults of the DFT code."]}, "run_times": {"this_property": ["r²SCAN single point (4 atoms, 686 k-points, spin-polarised): 10 s on 4 vCPUs (Intel Xeon).", "NumPy and SciPy, dipolar sum over the spin density: 2 s on 4 vCPUs (Intel Xeon).", "r²SCAN single point with force-theorem magnetic anisotropy, continued from the converged state, 2 runs (4 atoms, 686 k-points, spin-polarised): 74 s (5,488-point k-mesh for the non-self-consistent bands) and 2.3 min (18,522-point k-mesh for the non-self-consistent bands) on 4 vCPUs (Intel Xeon).", "Together these used 15 vCPU-minutes."]}}